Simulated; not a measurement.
{"formula": "LiScSi2O6", "space_group": "C2/c", "property": "band gap under pressure", "method": {"name": "r²SCAN, from cells of slightly less and more volume with the shape and atoms relaxed, at 0 K", "program": "dft", "known_error": "In our tests of r²SCAN on nine mostly stiff crystals without moments, the gap's dE/d ln V was on average 1.0 eV from the measured one and its dE/dP 7 meV per GPa, though a soft crystal's error per GPa can be many times that."}, "notes": ["The remaining notes are on the crystal's structure and ground state.", "The gap in r²SCAN is typically 20 to 30% too narrow, by our tests."], "caution": "Some of these results are doubtful; see the notes after them.", "structure": {"cell": {"a": 9.783, "b": 8.986, "c": 5.359, "beta": 110.36}, "sites": [["Li", "4e", 0, 0.2545, 0.25], ["Sc", "4e", 0, 0.6065, 0.25], ["Si", "8f", 0.2002, 0.0866, 0.7225], ["O", "8f", 0.1212, 0.4159, 0.1583], ["O", "8f", 0.1279, 0.2483, 0.6499], ["O", "8f", 0.1455, 0.0102, 0.948]], "relaxed_in": "r²SCAN", "starting_structure": "a measured one from the Crystallography Open Database"}, "values": {"gap_slope_with_pressure_meV_per_GPa": null, "gap_slope_with_log_volume_eV": null, "least_direct_gap_slope_with_log_volume_eV": -2.67, "hydrostatic_bulk_modulus_GPa": 109}, "measured": ["Measured: bulk modulus 111 GPa (clinopyroxene HT-C2/c)."], "ground_state": {"method": "r²SCAN", "program": "dft", "energy_above_hull_meV_per_atom": 0, "band_gap_eV": 5.64, "magnetic_order": "none"}, "notes_on_the_results": {"notes": ["With 2% less and more volume (steps of 0.02 in ln V), and the shape and atoms relaxed, the pressure changes by +2.21 and −2.13 GPa, which is a bulk modulus of 109 GPa. Each 1% of volume changes a by 0.49%, b by 0.31% and c by 0.29%, and the angles too.", "The r²SCAN gap changes by +42 meV when squeezed and by −69 meV when stretched. Those make no single slope, as the top of the valence bands moves to another k-point when stretched. The squeezed side alone gives a dE/d ln V of −2.12 eV and the stretched side −3.46, and neither counts as a result.", "The least direct gap changes by +54 meV when squeezed and by −53 meV when stretched, so its dE/d ln V is −2.67 eV and its dE/dP is 24.6 meV per GPa."]}, "run_times": {"this_property": ["r²SCAN relaxation in a fixed cell, 9 runs (20 atoms, 175 k-points): from 10 s (2 steps) to 27 s (7 steps) on 16 vCPUs (AMD EPYC), summing to 2.9 min.", "r²SCAN single point with band energies, 3 runs (20 atoms, 45 k-points): from 8 s to 10 s (both of those: bands at 60 k-points) on 16 vCPUs (AMD EPYC), summing to 28 s.", "Together these used 54 vCPU-minutes."]}}